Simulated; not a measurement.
{"formula": "Zn5SeS4", "space_group": "I-4m2", "property": "point defect", "of": {"defect": "Zn vacancy", "site": ["Zn", "4e", 0, 0, 0.1957]}, "method": {"name": "HSE06 supercell at one k-point, with the atoms held where r²SCAN left them after a search in PBEsol, and corrected for its size", "program": "VASP 6.6.1, with our DFT code for the band gap and the permittivities, and pydefect 0.10.1 for the correction", "known_error": "This sort of defect wasn't checked systematically, but donors' levels deeper than 0.1 eV were 0.3 eV from measured ones on average, and anion vacancies' 0.5 eV; it binds localised holes less deeply than our study in r²SCAN, by up to 2 eV in the widest gaps."}, "notes": ["Charges from +4 to −2 were calculated, in a supercell of 90 atoms whose images lie 11.6 Å apart. There, at one mean-value k-point, away from Γ, VASP relaxed 37 defect structures with PBEsol, and then, with r²SCAN, the best at each charge that the defect held. A relaxation stops, often at its first step in the second functional, once it is predicted to gain under 4 meV more in the first or 8 meV in the second, and that gain is counted. One that runs out of steps may have up to 50 meV left. The size correction (after Kumagai and Oba) uses a static permittivity of 8.7. Of three sites it is on the one that is lowest at a charge of −2, by 0.15 and 0.17 eV in PBEsol. Its other charges were started only there, and on another site its levels may differ.", "At a charge of 0 or above, the vacancy's holes can bond the anions around it in many ways. So further starting structures brought those anions together, or moved one towards the empty site. The most promising new structures, if any, were also relaxed in r²SCAN, and count where it finds them clearly lower. A still lower one isn't ruled out.", "Only the nearest neighbours are listed, so longer bonds may be left out.", "The remaining notes are on the crystal's structure and ground state.", "The gap in r²SCAN is typically 20 to 30% too narrow, by our tests."], "caution": "Some of these results are doubtful; see the notes after them.", "values": {"host_band_gap_eV": 3.05, "stable_charges": [2, 0, -1, -2], "further_charges_may_be_stable": true, "transition_levels": [{"charges": "+2/0", "above_valence_band_eV": 0.4, "below_conduction_band_eV": 2.65}, {"charges": "0/-1", "above_valence_band_eV": 0.93, "below_conduction_band_eV": 2.11}, {"charges": "-1/-2", "above_valence_band_eV": 1.08, "below_conduction_band_eV": 1.96}]}, "structure": {"cell": {"a": 3.851, "c": 27.201}, "sites": [["Zn", "2a", 0, 0, 0], ["Zn", "4e", 0, 0, 0.1957], ["Zn", "4e", 0, 0, 0.4022], ["Se", "2c", 0, 0.5, 0.25], ["S", "4f", 0, 0.5, 0.0489], ["S", "4f", 0, 0.5, 0.6468]], "relaxed_in": "r²SCAN", "starting_structure": "a calculated one from the Materials Project"}, "ground_state": {"method": "r²SCAN", "program": "our DFT code", "energy_above_hull_meV_per_atom": 6, "magnetic_order": "none"}, "notes_on_the_results": {"notes": ["VASP then ran HSE06 on five of the defect's structures and on the perfect cell, with the atoms held. Those are the states that were stable in r²SCAN or might become so, and the hybrid hasn't tested any other charge. The valence-band top is the perfect cell's highest level, moved by r²SCAN's step from its k-point to the true top, and the gap of 3.0 eV is HSE06's by our DFT code.", "A hybrid can put a charge's structures and spins in another order than r²SCAN does, and tends to favour bonds between anions. So any other one that r²SCAN had relaxed was to be repeated too, if by r²SCAN's differences of energy it would come within 0.2 eV of being stable in HSE06, within 0.5 eV at a charge that HSE06 hadn't yet run, or within 0.8 eV where it has more such bonds than r²SCAN's choice. That doesn't hold for the spread form of a carrier whose trapped form HSE06 had run. That added one run, at a charge of +2. For the charge of +2, a state with one fewer such bond lies 0.04 eV below the first one that HSE06 ran, and takes its place. r²SCAN had put it 0.10 eV above its own choice.", "As the Fermi level rises through the gap, the defect's charge goes from +2 to 0, then −1, then −2. (+2/0) lies 0.40 eV above the valence-band top and 2.65 eV below the conduction-band bottom. It takes more than one electron at once, and there the charge +1 lies at most 0.40 eV higher (which is what a free hole adds to the charge of 0), so the size of any negative U isn't known. (0/−1) lies 0.93 eV above the valence-band top and 2.11 eV below the conduction-band bottom. (−1/−2) lies 1.08 eV above the valence-band top and 1.96 eV below the conduction-band bottom.", "Counting from the valence-band top, the study from r²SCAN's energies, in the same gap, has (+2/0) at 0.37 eV; (0/−1) unsettled at 0.48 eV; (−1/−2) at 1.35 eV. That study's energy at a charge of −1 isn't plain r²SCAN's, whose self-interaction tends to spread a carrier. The trapped hole's energy is taken from its orbital, as calculated in the same structure without that carrier.", "At a charge of −2, its 2 nearest S (at first 2.34 Å away) move about 0.05 Å inwards, and its 2 nearest Se (at first 2.43 Å away) move about 0.15 Å inwards. At a charge of −1, with one unpaired electron and 73% of the atoms' spin on two Se, its 2 nearest S (at first 2.34 Å away) move about 0.05 Å inwards, and its 2 nearest Se (at first 2.43 Å away) move by up to 0.1 Å outwards and 0.2 Å inwards. At a charge of 0, its 2 nearest S (at first 2.34 Å away) move about 0.05 Å inwards, and its 2 nearest Se (at first 2.43 Å away) move about 0.45 Å inwards, and two Se have formed a bond of 2.43 Å. At a charge of +2, one Se atom nearby moves 1.9 Å towards the site, and then has 1 S at 2.24 Å and 1 Se at 2.38 Å.", "With self-interaction taken out, the study in r²SCAN traps a hole 1.35 eV from the valence-band top, at a charge of −1. Methods can differ by half an eV or more on such a carrier, even on one structure.", "The charge −1 is stable by only 0.08 eV, which is within this method's error, so it may not be stable at all. HSE06 often makes so wide a gap too narrow, by a few tenths of an eV or, in the widest, by over 2 eV, so levels may lie further from one edge or both than is given, and one just inside the true gap may be missed."]}, "run_times": {"this_property": ["Our DFT code, r²SCAN single point (10 atoms, 49 k-points): 9 s on 4 vCPUs (AMD EPYC).", "Our DFT code, HSE06 single point (10 atoms, 49 k-points): 41 s on 16 vCPUs (AMD EPYC).", "Our DFT code, r²SCAN single point with band energies (10 atoms, 144 k-points, bands at 4 k-points): 14 s on 4 vCPUs (AMD EPYC).", "Our DFT code, r²SCAN DFPT Γ-point phonons, permittivity and Born charges with their ground state (10 atoms, 81 k-points, further k-points of its own for the field's response): 33 s on 16 vCPUs (AMD EPYC).", "pydefect, finite-size charge corrections, 48 runs: 2 to 9 s each on 4 vCPUs, summing to 2.5 min.", "Its runs, timed or not, include those on the perfect crystal, and the semilocal search for the defect's structures."]}}